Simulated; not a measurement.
{"material": "amorphous Ta₅₄Mg₃₇Hf₉ oxide", "family": "amorphous high-κ oxides", "design": {"base": "Ta", "second": "Hf", "second_percent": 9, "third": "Mg", "third_percent": 37, "fourth": null, "fourth_percent": 0, "nitrogen": 0}, "nominal_atomic_percent": {"Hf": 3.1, "Mg": 12.76, "O": 65.52, "Ta": 18.62}, "method": "One cell of this glass, which learned potentials quenched from the melt and DFT then relaxed. One cell's values scatter about the glass's. Springs kept the hot anions from pairing. So fast a quench leaves more disorder than a real glass has, and the composition may really crystallise or unmix. VASP then calculated the cells in r²SCAN+rVV10 at one k-point, without spin. A learned potential proposes how the ions follow a strain or a field, and directions in which it slides are pinned. That can leave one cell's modulus a fifth too high. The moduli are Voigt's averages, an upper bound. Neighbours are counted within 1.32 times the cation's usual distance to its three nearest anions, and their means are over the cations. The mean bond length averages each kind of bond's median. The formation energy is from the elements' crystals and molecules, with no correction. The electrons' responses are plain r²SCAN's. The spectrum is of independent electrons on a finer mesh, with the empty bands raised by HSE06's shift. Tauc's line is fitted where α is 30,000 to 200,000 per cm, and no gap is given where it ends well below the cells' lowest transitions. The index is at 633 nm, from ε∞ in a finite field, with that spectrum's dispersion.", "check_against_measurements": {"summary": "Against measurements on dense films and bulk glasses of oxides and oxynitrides, this method's mean error, and its root-mean-square error in a change, were: density 1% low and 5% (45 cases); Young's modulus 18% low and 21% (29 cases); index 1% high and 3% (34 cases); dielectric constant κ 3% low and 37% (76 cases); Tauc gap 13% low and 23% (31 cases, and 1 with no value). Over amorphous materials of all sorts, they were 1% high and 2% for 50 bond lengths, and 1% high and 13% for 53 coordination numbers. No formation energy or thermal conductivity was compared.", "properties": {"density": {"bar": "met", "least_change_taken_as_resolved": "12%"}, "Young's modulus": {"bar": "missed, with an error in a change of 21% (23% among films), against a bar of 11% and 64% for predicting no change", "least_change_taken_as_resolved": "26%"}, "refractive index": {"bar": "missed, with an error in a change of 4.1% among films, against a bar of 3.5% and 19% for predicting no change", "least_change_taken_as_resolved": "7%"}, "dielectric constant κ": {"bar": "missed, with an error in a change of 37% (45% among films), against a bar of 15% and 90% for predicting no change", "least_change_taken_as_resolved": "57%"}, "Tauc gap": {"bar": "missed, with an error in a change of 23%, against a bar of 9% and 39% for predicting no change", "least_change_taken_as_resolved": "26%"}, "mean bond length": {"bar": "missed, with an error in a change of 2.7% among films, against a bar of 2% and 22% for predicting no change", "least_change_taken_as_resolved": "4%"}, "mean coordination number": {"bar": "missed, with an error in a change of 13% (15% among films), against a bar of 10% and 69% for predicting no change", "least_change_taken_as_resolved": "17%"}}}, "atoms_in_the_cell": {"Hf": 3, "Mg": 12, "O": 63, "Ta": 18}, "density_g_per_cm3": 7.046, "youngs_modulus_gpa": 105.79, "mean_coordination": 5.636, "mean_bond_length_angstrom": 2.011, "formation_energy_ev_per_atom": -3.104, "bulk_modulus_gpa": 82.526, "shear_modulus_gpa": 41.12, "failures": [], "structure_from_the_learned_potential": {"cubic_cell_side_angstrom": 10.676, "positions_angstrom": {"Hf": [[5.2, 3.944, 1.143], [8.616, 9.384, 2.061], [8.478, 0.193, 5.307]], "Mg": [[0.673, 5.82, 5.988], [8.219, 4.685, 1.902], [4.046, 7.944, 8.687], [0.467, 3.041, 8.775], [8.761, 1.833, 1.19], [0.191, 8.887, 5.044], [2.994, 4.155, 3.551], [8.678, 3.255, 6.234], [5.592, 9.981, 3.173], [1.053, 8.477, 7.904], [10.144, 7.536, 0.033], [0.244, 1.195, 3.857]], "O": [[3.75, 7.548, 0.048], [6.894, 3.109, 5.322], [9.86, 9.722, 6.548], [2.036, 0.581, 2.947], [10.296, 9.076, 9.443], [10.443, 7.081, 7.319], [8.299, 7.788, 5.536], [1.218, 4.213, 7.008], [7.409, 2.083, 10.239], [8.075, 7.923, 0.464], [5.814, 6.882, 8.925], [10.347, 2.486, 2.447], [7.082, 8.585, 3.278], [9.499, 1.8, 5.177], [5.035, 1.901, 0.944], [3.996, 9.604, 7.762], [6.791, 0.568, 4.248], [4.069, 9.818, 1.809], [10.088, 8.002, 2.01], [7.993, 8.34, 8.078], [1.812, 8.132, 6.012], [6.842, 4.749, 0.448], [2.593, 5.654, 4.946], [3.704, 5.118, 0.889], [9.191, 3.307, 8.202], [4.964, 3.832, 3.131], [0.051, 6.914, 4.401], [5.015, 1.118, 9.124], [6.962, 10.674, 1.536], [2.235, 2.223, 8.191], [3.865, 5.07, 8.913], [2.326, 2.645, 4.787], [7.727, 10.198, 9.675], [10.152, 0.915, 8.804], [9.712, 0.057, 0.907], [1.294, 10.666, 5.204], [7.551, 5.712, 3.385], [2.794, 0.724, 10.519], [4.185, 6.918, 6.843], [6.665, 6.037, 6.343], [10.027, 5.4, 1.673], [2.16, 7.133, 8.815], [5.536, 9.344, 10.107], [9.595, 10.075, 3.744], [7.432, 2.839, 2.455], [1.432, 9.512, 0.807], [2.355, 7.629, 3.047], [9.287, 5.104, 6.082], [1.687, 10.228, 8.706], [1.163, 4.52, 10.152], [7.818, 0.524, 7.17], [2.5, 2.865, 1.704], [6.458, 4.073, 8.399], [0.622, 2.057, 0.008], [8.475, 5.84, 8.953], [3.622, 1.209, 6.463], [3.903, 9.458, 4.648], [1.37, 6.915, 0.742], [4.326, 4.087, 6.498], [9.29, 3.62, 0.313], [5.03, 7.06, 4.231], [4.46, 1.244, 3.463], [1.4, 4.814, 2.667]], "Ta": [[0.499, 3.67, 1.283], [8.064, 4.018, 9.496], [9.05, 10.194, 8.197], [6.951, 8.213, 9.672], [3.284, 1.18, 1.615], [3.337, 7.355, 5.223], [2.824, 8.449, 1.366], [0.606, 0.175, 10.291], [3.015, 0.418, 4.758], [0.566, 6.594, 2.67], [5.301, 5.347, 7.597], [2.685, 3.174, 6.572], [2.568, 5.83, 10.106], [6.909, 7.01, 4.428], [6.293, 0.599, 10.459], [6.236, 2.406, 3.819], [3.373, 0.504, 8.386], [8.702, 6.576, 7.046]]}}, "structure_relaxed_by_dft": {"cubic_cell_side_angstrom": 10.627, "positions_angstrom": {"Hf": [[5.168, 3.943, 1.153], [8.589, 9.336, 2.047], [8.43, 0.167, 5.302]], "Mg": [[0.651, 5.792, 5.957], [8.2, 4.672, 1.869], [4.03, 7.934, 8.612], [0.465, 3.022, 8.728], [8.702, 1.817, 1.197], [0.192, 8.859, 5.023], [2.957, 4.134, 3.519], [8.646, 3.248, 6.205], [5.582, 9.957, 3.154], [1.044, 8.443, 7.875], [10.03, 7.377, 0.032], [0.242, 1.211, 3.86]], "O": [[3.766, 7.514, 0.011], [6.861, 3.133, 5.321], [9.828, 9.666, 6.538], [2.017, 0.571, 2.937], [10.25, 9.003, 9.435], [10.401, 7.055, 7.292], [8.255, 7.782, 5.514], [1.181, 4.202, 7.003], [7.391, 2.062, 10.17], [8.008, 7.842, 0.508], [5.766, 6.835, 8.867], [10.271, 2.483, 2.448], [7.048, 8.557, 3.268], [9.451, 1.782, 5.176], [5.018, 1.905, 0.943], [4.009, 9.582, 7.668], [6.744, 0.577, 4.256], [4.08, 9.786, 1.787], [10.078, 7.998, 1.974], [7.942, 8.293, 8.051], [1.809, 8.103, 5.989], [6.808, 4.726, 0.433], [2.548, 5.6, 4.933], [3.675, 5.13, 0.926], [9.162, 3.29, 8.161], [4.924, 3.828, 3.136], [0.038, 6.914, 4.385], [5.01, 1.15, 9.065], [6.935, 0.025, 1.559], [2.208, 2.202, 8.13], [3.858, 4.981, 8.878], [2.265, 2.629, 4.743], [7.702, 10.114, 9.681], [10.118, 0.906, 8.767], [9.677, 0.067, 0.914], [1.277, 10.62, 5.201], [7.552, 5.681, 3.354], [2.807, 0.726, 10.445], [4.162, 6.869, 6.803], [6.648, 6.008, 6.303], [9.985, 5.437, 1.575], [2.172, 7.095, 8.747], [5.489, 9.319, 10.046], [9.553, 10.027, 3.734], [7.391, 2.841, 2.439], [1.472, 9.482, 0.826], [2.366, 7.585, 3.058], [9.249, 5.088, 6.044], [1.696, 10.163, 8.663], [1.15, 4.503, 10.102], [7.752, 0.5, 7.158], [2.482, 2.868, 1.691], [6.441, 4.031, 8.333], [0.64, 2.04, 0.017], [8.458, 5.835, 8.95], [3.62, 1.243, 6.414], [3.894, 9.396, 4.62], [1.402, 6.893, 0.749], [4.306, 4.078, 6.423], [9.242, 3.589, 0.323], [4.999, 6.989, 4.19], [4.426, 1.245, 3.443], [1.341, 4.78, 2.686]], "Ta": [[0.489, 3.648, 1.265], [8.016, 3.986, 9.447], [8.997, 10.137, 8.183], [6.908, 8.151, 9.65], [3.268, 1.171, 1.61], [3.311, 7.316, 5.176], [2.848, 8.39, 1.36], [0.613, 0.155, 10.251], [3.0, 0.411, 4.741], [0.571, 6.575, 2.658], [5.272, 5.314, 7.543], [2.65, 3.18, 6.517], [2.571, 5.799, 10.048], [6.881, 6.968, 4.4], [6.247, 0.591, 10.416], [6.206, 2.415, 3.82], [3.369, 0.518, 8.333], [8.657, 6.556, 7.024]]}}, "run_times": ["melt and quench on the learned potential PET-MAD-S 1.6, 6 runs (96 to 98 atoms): 4,816 to 7,177 s each on 4 vCPUs (AMD EPYC).", "r²SCAN+rVV10 relaxation in VASP, 6 runs (96 to 98 atoms): 279 to 1,272 s each on 16 vCPUs (AMD EPYC, Intel Xeon).", "r²SCAN response to a field in VASP, 4 runs (96 to 98 atoms): 953 to 1,826 s each on 16 vCPUs (AMD EPYC, Intel Xeon).", "r²SCAN+rVV10 force constants in VASP, 4 runs (96 to 98 atoms): 474 to 863 s each on 16 vCPUs (AMD EPYC, Intel Xeon).", "r²SCAN+rVV10 elastic constants in VASP, 6 runs (96 to 98 atoms): 735 to 1,141 s each on 16 vCPUs (AMD EPYC, Intel Xeon).", "HSE06 levels in VASP, 4 runs (96 to 98 atoms): 103 to 222 s each on 16 vCPUs (AMD EPYC).", "r²SCAN optical spectrum in VASP, 4 runs (96 to 98 atoms): 419 to 1,370 s each on 16 vCPUs (AMD EPYC, Intel Xeon)."]}